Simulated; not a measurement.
{"material": "amorphous Nb₅₁Ta₄₉ oxide", "nominal_atomic_percent": {"Nb": 14.57, "O": 71.43, "Ta": 14.0}, "how_its_cells_were_made": "The learned potential PET-MAD-S 1.6 cooled 6 melts of about 98 atoms (starting temperature 4000 to 4400 K) at 89 to 98 K/ps, with its pressure corrected to DFT's, to 45% of their starting temperature, and then to 300 K in a few ps. VASP, in r²SCAN+rVV10 without spin, then relaxed each glass's atoms and volume at 0 K. Springs kept the hot anions from pairing. So fast a quench leaves more disorder than a real glass has, and the composition may really crystallise or unmix.", "cells": 6, "density": {"method": "The volume that VASP's r²SCAN+rVV10 gave after the learned potential's quench.", "known_error": "It was 4% from the measured density (root mean square) in 45 oxide glasses and dense films.", "g_per_cm3": 5.73}, "thermal_conductivity": {"method": "Calculated by the harmonic theory of Allen and Feldman, in r²SCAN+rVV10 without spin, by our plane-wave PAW DFT code. That relaxed each cell's atoms again at its volume, to 0.003 eV/Å, and found its force constants by perturbation theory, at 500 eV and Γ. They were interpolated to 4×4×4 wavevectors, with the long-ranged forces of the Born charges. A mode's diffusivity sums its couplings to the others by the heat flux, and we gave that sum's delta function a Gaussian's standard deviation of 1.1 meV, which is four spacings of the lower half of the modes. The modes have Bose–Einstein statistics, and the structure is frozen at every temperature. Anharmonicity, the long free paths of sound waves, any electrons' heat and a film's interfaces are left out.", "known_error": "It usually reads low, and it failed its check on films. For about 55 bulk oxide glasses at room temperature, it gave a median 0.8 of the measured value, and 0.65 to 1.1 for eight in ten. About a quarter of those were measured as diffusivities, which we multiplied by our own heat capacities. For 19 oxide and nitride films the median was 0.8 too, but that range was 0.5 to 1.6, and it predicted the changes between one laboratory's films no better than assuming none. In–Zn and In–Ga–Zn oxides read 0.45 to 0.75, and no oxide of Hf or Zr could be checked. Other temperatures are nearly unchecked, and the cold values can be much lower still, as Si₃N₄'s was at 100 K.", "numerical_tests": "In tests on three to fourteen oxide cells each, other k-points, a higher cutoff or HSE06 moved the value at 300 K by under 2%. Twice the atoms moved Al₂O₃'s by 2%, and SiO₂'s by −1 ± 8%. VASP's force constants, with our own sum, agreed within 3% in two cells.", "cautions": ["Some of these results are doubtful; see the notes after them."], "at_300_k_w_per_m_k": 0.689, "its_standard_error_over_the_cells": 0.03, "by_cell_at_300_k_w_per_m_k": {"1": 0.744, "2": 0.776, "3": 0.625, "4": 0.704, "5": 0.629, "6": 0.652}, "thermal_diffusivity_at_300_k_mm2_per_s": 0.327, "by_temperature_w_per_m_k": {"100 K": 0.362, "150 K": 0.489, "200 K": 0.578, "250 K": 0.642, "300 K": 0.689, "400 K": 0.75, "500 K": 0.785, "600 K": 0.808}, "notes_on_the_results": {"cautions": ["In cell 6, some interpolated modes away from Γ are imaginary, and are left out."]}}, "minimum_thermal_conductivity": {"method": "Cahill and Pohl's formula, for comparison, with the speeds of sound from Voigt's averages of VASP's r²SCAN+rVV10 elastic constants. For those a learned potential proposed how the ions follow a strain.", "known_error": "For about 75 oxides and nitrides, the value at 300 K was a median 1.0 times the measured one, and 0.7 to 1.6 for eight in ten. Such cells' Young's moduli average about a fifth under the measured ones, so the speeds are probably a tenth low.", "longitudinal_and_transverse_speeds_km_per_s": [4.18, 2.37], "at_300_k_w_per_m_k": 0.77, "at_high_temperature_w_per_m_k": 0.83}, "thermodynamics": {"method": "Our harmonic sums over the same r²SCAN+rVV10 modes of our DFT code, at constant volume.", "known_error": "They weren't checked against measurements. They leave out anharmonicity, expansion, the glass transition and the configurational entropy.", "heat_capacity_j_per_g_k": {"100 K": 0.155, "150 K": 0.231, "200 K": 0.289, "250 K": 0.333, "300 K": 0.366, "400 K": 0.41, "500 K": 0.436, "600 K": 0.452}, "vibrational_entropy_at_300_k_j_per_k_and_mole_of_atoms": 19.9, "zero_point_energy_mev_per_atom": 71.8}, "vibrations": {"method": "Our sums over the same harmonic r²SCAN+rVV10 modes and Allen–Feldman diffusivities of our DFT code, with the cells pooled. A participation ratio is 1 where all atoms share a mode's energy equally.", "known_error": "They weren't checked against measurements. In four cells of various glasses, VASP's wavenumbers agreed within about 5 cm⁻¹ (root mean square). So small a cell describes the lowest band poorly, and overstates a localised mode's participation ratio.", "columns": ["per cent of the modes", "their mean diffusivity in mm²/s", "per cent of the conductivity at 300 K", "their mean participation ratio at Γ", "per cent of the infrared intensity at Γ, by the Born charges of every cell"], "by_wavenumber_per_cm": {"0 to 100": [10.1, 0.552, 22.7, 0.27, 0.9], "100 to 200": [17.3, 0.375, 25.6, 0.4, 4.8], "200 to 300": [17.3, 0.331, 21.1, 0.42, 12.4], "300 to 400": [14.1, 0.263, 12.3, 0.37, 12.7], "400 to 500": [12.2, 0.202, 7.1, 0.28, 12.8], "500 to 600": [7.7, 0.194, 3.6, 0.2, 18.9], "600 to 700": [9.0, 0.229, 4.0, 0.22, 25.8], "700 to 800": [3.5, 0.165, 0.9, 0.17, 6.9], "800 to 900": [4.3, 0.352, 1.8, 0.23, 2.9], "900 to 1000": [4.4, 0.196, 0.8, 0.16, 1.8], "1000 to 1100": [0.3, 0.028, 0.0, 0.09, 0.1]}}, "dielectric_response": {"method": "Perturbation theory in r²SCAN+rVV10 by our DFT code, on a shifted 2×2×2 mesh, with the ions' part from the harmonic modes at Γ. One soft mode can dominate that part in a cell, so these are medians over every cell.", "known_error": "These weren't themselves checked against measurements. In 356 oxide cells both constants were a median 2% above those of a method in VASP, whose static constant erred by about 25% against measured oxides. That one was 1.6 to 1.8 times too high for five of nine films with much La or Zr, and only 0.4 to 0.6 of the four highest measured constants, those of Nb₂O₅, SrTa₂O₆, LaLuO₃ and a bismuth borate.", "electronic_dielectric_constant": 4.35, "static_dielectric_constant": 22.9, "mean_born_charges_e": {"Nb": 6.24, "O": -2.51, "Ta": 6.3}}, "run_times": ["r²SCAN+rVV10 relaxation, perturbation theory with a field and Allen–Feldman sums in our DFT code, 6 runs (98 atoms): 569 to 640 s each on 16 vCPUs (AMD EPYC)."]}